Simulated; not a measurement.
{"formula": "Ru0.75Ti0.25O2", "space_group": "P4_2/mnm", "property": "random alloy", "of": {"alloy": "Ru1-xTixO2", "x": 0.25}, "method": {"name": "r²SCAN on a special quasirandom cell of 60 atoms, at 0 K and without the entropy of mixing", "program": "The DFT code, and icet 4.0 for the arrangement", "known_error": "We have no test on such alloys, and in our tests on six alloys of two metals, the mixing energy missed the measured or fitted one by 17 meV per atom on average, and by 48 in Cu–Au."}, "notes": ["In our tests on metals, r²SCAN made strong magnets' moments 14% too large on average, and gave moments to many that have no magnetic order, which can also shift a mixing energy.", "Without a U, r²SCAN's gap in a compound with moments on an open d shell can be several times too narrow, or missing.", "Spin–orbit coupling is left out, though it is strong on Ru, and can change or remove the moments, and with them the order and any gap.", "The distances are means over each shared site's 6 nearest atoms.", "The formation energy is relative to hcp Ru, ω-Ti (lower in r²SCAN than its usual form) and O₂ molecules.", "The TiO₂ on the hull lies 14 meV per atom below its usual form, which is in space group P4_2/mnm (COD 9001681).", "Our list of phases has no other structure of this formula, so none was compared."], "caution": "Some of these results are doubtful; see the notes after them.", "structure": {"cell": {"a": 4.559, "c": 3.04}, "sites": [[{"Ru": 0.75, "Ti": 0.25}, "2a", 0, 0, 0], ["O", "4f", 0.3021, 0.3021, 0]], "relaxed_in": "r²SCAN", "starting_structure": "one between the relaxed RuO2 and TiO2, both begun in the structure of RuO2, which is a measured one from the Crystallography Open Database"}, "values": {"mixing_energy_meV_per_atom": 26.6, "interaction_parameter_eV_per_shared_site": 0.426, "formation_energy_eV_per_atom": -1.696, "net_spin_moment_μB_per_atom": null, "mean_sizes_of_spin_moments_in_atomic_spheres_μB": {"Ru": 0.9}, "density_g_per_cm3": 6.29, "volume_Å3_per_atom": 10.53, "volume_above_vegards_law_percent": 0.6, "mean_nearest_neighbour_distances_Å": {"Ru–O": 1.98, "Ti–O": 1.96}}, "ground_state": {"method": "r²SCAN", "program": "dft", "energy_above_hull_meV_per_atom": 30}, "notes_on_the_results": {"notes": ["The cell has no gap in r²SCAN, so HSE06 wasn't run.", "By a learned potential, TiO2 would distort in this structure and gain 1 meV per atom. Its energy and volume leave that out, while the alloy's cell was free to distort, so the mixing energy may be too low, and the departure from Vegard's law may be the distortion's.", "Among measured and predicted phases the hull is of RuO2 (P4_2/mnm) and TiO2 (I4_1/amd), and lies 3 meV per atom below the end members in this structure, from which the mixing energy is taken.", "The mixing energy takes the end members on the cell's own k-points, and would be 26.6 meV per atom with them on their usual meshes. In our tests on small cells of metals, the k-points left errors of up to 4 meV per atom in the mixing energy.", "The cell's spins were started in the antiferromagnetic order that was found for RuO2. No other start was tried, so a lower state may exist, and a real alloy's spins may be disordered. The mixing energy is taken from each end member's own lowest state, which for TiO2 has no moments.", "The cell's net moment of 0.05 μB per atom doesn't count as a value, since it depends on how this one arrangement shares the atoms between the two directions of spin.", "The structure is the supercell's average, in RuO2's symmetry, and the atoms lie up to 0.14 Å from its sites. A learned potential took the relaxation's first steps, and DFT finished it."]}, "run_times": {"this_property": ["r²SCAN single point, 13 runs: from 2 s (6 atoms, 576 k-points) to 2.1 min (12 atoms, 216 k-points, spin-polarised, light settings) on 4 vCPUs (AMD EPYC), summing to 5.2 min.", "r²SCAN single point, 4 runs: from 10 s (12 atoms, 216 k-points, spin-polarised, light settings) to 38 min (60 atoms, 168 k-points, spin-polarised) on 16 vCPUs (AMD EPYC), summing to 40 min.", "r²SCAN relaxation, 4 runs (6 atoms): from 3 s (90 k-points, 2 steps) to 14 s (588 k-points, 6 steps) on 4 vCPUs, summing to 31 s.", "r²SCAN relaxation, 2 runs (spin-polarised): 38 s (6 atoms, 588 k-points, 5 steps) and 54 min (60 atoms, 80 k-points, 7 steps) on 16 vCPUs (AMD EPYC).", "r²SCAN single point with band energies (6 atoms, 1,408 k-points, bands at 527 k-points, spin-polarised): 19 s on 16 vCPUs (AMD EPYC).", "r²SCAN single point with band energies, 2 runs (6 atoms, 144 k-points): 2 s (bands at 13 k-points) and 3 s (bands at 106 k-points) on 4 vCPUs (AMD EPYC).", "The learned potential PET-MAD, first guess at the structure, which DFT may not use (6 atoms): 14 s on 4 vCPUs (Intel Xeon).", "The learned potential PET-OMat, relaxations of the shaken end members, with the choice of their supercell (60 atoms): 32 s on 4 vCPUs (Intel Xeon).", "icet and the learned potential PET-OMat, search for a special quasirandom structure, and its relaxation to start DFT from (60 atoms): 22 s on 4 vCPUs (Intel Xeon).", "r²SCAN relaxation, unconverged (60 atoms, 80 k-points, spin-polarised, 6 steps): 35 min on 16 vCPUs (AMD EPYC).", "Together these used 35 vCPU-hours.", "Its runs, timed or not, include those on its pure end members."]}}